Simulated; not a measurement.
{"title": "Selective deposition: Ru(tmm)(CO)₃ [tricarbonyl(trimethylenemethane)ruthenium] on a layer of the inhibitor CF₃COOH [trifluoroacetic acid] on amorphous SiO₂ with 4.1 OH per nm²", "layer": {"each_molecule_binds_by": "CF₃COOH + OH* → C₂O₂F₃* + H₂O", "molecules_in_the_full_cell": 5, "molecules_per_nm2": 3.4, "note": "The layer is taken as given here, whether or not it would form and last at a process's temperature."}, "notation": "A star marks what is bound to the surface, and an inhibitor's group is written as its formula in square brackets.", "series": [{"series": "Selective deposition: Ru(tmm)(CO)₃ [tricarbonyl(trimethylenemethane)ruthenium] on a layer of CF₃COOH [trifluoroacetic acid] on each surface", "what_changes": "the surface"}, {"series": "Selective deposition: each precursor on a layer of CF₃COOH [trifluoroacetic acid] on amorphous SiO₂ with 4.1 OH per nm²", "what_changes": "the precursor"}, {"series": "Selective deposition: Ru(tmm)(CO)₃ [tricarbonyl(trimethylenemethane)ruthenium] on a layer of each inhibitor on amorphous SiO₂ with 4.1 OH per nm²", "what_changes": "the inhibitor"}], "method": {"slab": "The slab was cut from a glass that the learned potential PET-MAD-S 1.6 quenched from the melt, and that r²SCAN+rVV10 relaxed to zero stress. Its lower part is held, and the cut bonds there are capped with H or OH. That potential chose which silanols to condense, and annealed the top, and r²SCAN+rVV10 then chose among several forms. Learned potentials proposed the layer's packing. For this record DFT relaxed all but the 34 held atoms of the slab's 126 (Si₂₉C₁₀H₇O₆₅F₁₅), in a periodic cell of 12.05 by 12.04 Å at 91° (1.45 nm²) that is 30 Å high. Those atoms and that height are the full layer's.", "dft": "Plane-wave PAW DFT, with a cutoff of 570 eV (around which the plane waves fade out), the Γ point alone, Gaussian smearing of 0.01 eV and a dipole correction. Each gas is one molecule in a box, at the same cutoff. Structures were converged on r²SCAN+rVV10's own forces, to 0.05 eV/Å, or at worst 0.1, unless a doubt says otherwise, by our optimiser, in which a learned potential only chooses the next point. Each energy is then a single point with a search for lower electronic states, magnetic ones included. The values in HSE06-D3(BJ), optB88-vdW, rev-vdW-DF2 and ωB97M-V are such single points on r²SCAN+rVV10's structures, and not those methods' own minima or saddles.", "search": "The structures were proposed by the potential PET-MAD (PET-MAD-S 1.6, learned from r²SCAN without spin), with D3(BJ) added. For binding, the whole precursor was dropped on the layer from up to 32 starts, and the lowest were briefly annealed with the layer. A reaction's own start counts as bound too, unless the potential's way in to it has a hump that would hinder it. A lower start behind such a hump is noted, or listed as a reaction if it binds by over 1.8 eV. Each search's energies count from the lowest, in DFT, of a few forms of the layer alone, among them any lower one that it had itself made. These reactions were searched, unless a note says otherwise: the sort that is fastest on the clean face and up to two others, at the roomiest places that the layer leaves, and the likeliest of a few sorts of attack on the inhibitor. For each, the precursor was lowered into the layer from up to 32 starts, held with its bonds half made, and annealed. The lowest structures were climbed to saddles, or scanned along those bonds. Where the top was low, the precursor was also drawn back out by stages, to look for a higher point on its way in. DFT then converged the best path's top and its products, but didn't follow the path between them. A saddle has a negative curvature in DFT along the reacting bonds, and may have soft unstable motions besides. Where none was reached, the top is a structure that springs held, without the springs' energy, which can lie above or below the true saddle. Where the way in has a top too, the values are for the one whose free energy at 500 K is estimated to be higher, and each rate takes whichever is higher by its own method and temperature. A second learned potential also annealed some of the best structures, and its structure is used where DFT found that clearly lower. A lower pose or path, or another reaction altogether, may exist.", "warnings": "The optimiser's points go through the program's interface for dynamics, which can warn of a trajectory's energy whenever the search jumps to an unrelated structure. A real change of electronic state at a given structure shows against its single point, and is then listed as a doubt.", "states": "All of these are r²SCAN+rVV10's, unless a key names another method. An atom's number is its place in the cell, and a bonded neighbour is any atom within about 1.3 times the sum of the covalent radii, which at a saddle can be a mere contact. Energies count from the surface before the step, with any arriving gas far away. A slab's gap and edges are those of the whole thin slab at its k-points, surface states and underside included, so they aren't the material's own. The dipole is the whole cell's, and is positive where its positive end is on top. The room above a site is the mean distance to the inhibitors' nearest heavy atom from points 1.5, 3 and 4.5 Å above it, each counted up to 6 Å. Positions are those of the precursor and the atoms that hold it, with the vacuum along +z.", "rates": "Rates are by transition-state theory, from each named method's energies on r²SCAN+rVV10's structures, with a value for each temperature. The spread is the range of the methods' logarithms. rev-vdW-DF2 and optB88-vdW are close kin, so their agreement shows little. Gases are ideal, with their translation, rigid rotation, symmetry number and spin. Estimated vibrations come from a rule of ours, which turns a gas's rigid motions into soft vibrations and is fitted to calculated ones, so their prefactors are only typical ones. On 919 calculated states, most of them outside that fit, it misses the free energy's thermal part by 12% on average (about 13-fold in a rate at 280 °C), and by far more with bulky ligands, so it's shifted to match a like calculated state where there is one. For a bulky precursor that is bonded or reacting on an insulator's layer, that shift instead comes from fits of ours to how tightly its structure is held, made on about 4,000 calculated states. With each face left out in turn, they miss those states' thermal part by 5% on average (about threefold in a rate at 250 °C). They're less sure in the most crowded states, and at a top that is no saddle. Every site is taken to cover 0.2 nm², to match the calculated one, to ignore its neighbours and to trap each molecule that strikes it while it's empty. Desorption follows from that by detailed balance. “At once” marks a constant over kT/h, about 10¹³ s⁻¹, where this theory fails and no spread is given. A reaction's rate is how fast an unreacted site is converted for good, if that were its only reaction. A product can fall back until its by-product leaves, or until a further step uses it up, which is assumed to take a second. Only the time that a site spends unreacted is counted, so a rate can exceed that step's. The rate includes the wait for a molecule, so it can't exceed the collisions, and methods that all reach that limit may still differ on the barrier. Tunnelling, other conformers and a weakly bound molecule's free gliding are left out, so the spread isn't the whole error. These are single steps on an ideal face, and not rates of growth."}, "known_errors": ["This method's transition states missed our check against measurements: r²SCAN+rVV10 put 18 of 19, mostly of small molecules on silicon and metals, lower against the gas than experiments do, and was off by 0.38 eV on average (76% of their mean size, or 3.7 decades in a rate at 250 °C), and rev-vdW-DF2 by 0.30 eV (59%). A second check judged r²SCAN+rVV10's mean errors by pass marks that we fixed beforehand. Its measurements are mostly of small molecules, and its desorptions mostly of weakly bound ones, near 200 K. The 55 free-energy barriers to desorption from metals were 22% off, mostly too high, which passes, but is no better than guessing one value for all (rev-vdW-DF2 was 30% off, mostly too low, and misses). Without Au and Ag r²SCAN+rVV10's error is 32%, which would miss. The 31 on bare oxides and graphite were 18% off, which passes (rev-vdW-DF2 was 29% off, and misses). The 20 prefactors of desorption were 1.5 decades off, mostly too high, which only just passes, but is no better than guessing one value for all. The 16 free-energy barriers to a first reaction on metals were 26% off, mostly too low, which misses (rev-vdW-DF2 was 26% off, mostly too low, and misses). The 14 free-energy barriers to a layer's decomposition on metals were 51% off, mostly too high, which misses, and is no better than guessing one value for all (rev-vdW-DF2 was 50% off, and misses). The worst was four times too high, in a perfect layer that left its fragments no free site, and 3 more layers gave no value. The 10 chances that a precursor reacts at a collision were 4.2 decades off, too high in 8, which misses, and is no better than guessing one value for all (rev-vdW-DF2 was 4.0 decades off, too high in 8, and misses). About half of those references are our estimates from the dose that saturates a face, whereas the calculation is for its best site. The 12 chances that H₂ or CH₄ reacts at a collision with a metal were 1.6 decades off, too high in 12, which passes (rev-vdW-DF2 was 1.0 decades off, too high in 10, and passes). The 43 full layers' densities were 27% off, which misses. On metals the outcome was right for 42 of 43 molecules that react on heating, and 18 of 27 that leave whole, which misses. Another 5 of its slowest cases hadn't ended. No rate was checked for a precursor of Mo, Ru or Hf, on a native oxide, or for any precursor on a layer.", "The layer is one packing in a small periodic cell, on an ideal slab, and a missing molecule repeats in every cell. A real layer has a range of gaps, and boundaries and dirt, and can spread aside to make room. A co-reactant can also change it, as by hydrolysing a silane's remaining ligands. So these numbers don't say whether a real film grows. No barrier in a layer has been checked against a measurement.", "Forty cases on layers were searched again, from another seed and with twice the effort. In r²SCAN+rVV10, 76 bound states moved by 0.06 eV on average (5% of the binding), and three were lower by 0.2 to 0.9 eV. 126 reactions' tops moved by 0.15 eV (13% of their mean distance from the gas's level): 12 were lower by 0.2 to 1.3 eV, and 14 higher by 0.2 to 1.0. So the fastest rate at 250 °C moved over a hundredfold on 17 of 75 faces. Both searches share their potentials and their rules for sites, and can miss the same path.", "Outside the rates, energies are electronic ones, extrapolated to no smearing, with no zero-point, thermal or entropy terms and no spin–orbit coupling. They hold for this slab and coverage, and the slab's size wasn't varied for this case.", "These are calculated steps on ideal slabs, and no forecast of whether or where a film grows, even where the methods agree. A rule that we built on such steps called 22 of 50 published cases of selective deposition rightly (44%), where always saying “no selectivity” gets 25.", "The SiO₂ slab isn't in its lowest form. The values here count from the slab as it was prepared, unless they say otherwise."], "doubts": ["This is one patch of 1.5 nm² of one glass, whose sites differ from each other and from other patches'. It has strained small rings, and hollows about 5 Å deep."], "on_the_full_layer": {"the_layer_alone": {"room_above_the_roomiest_site_Å": 3.1, "gap_eV": {"r²SCAN+rVV10": 4.98, "HSE06-D3(BJ)": 6.46}, "band_edges_from_the_vacuum_eV": {"r²SCAN+rVV10": {"highest_filled": -8.24, "lowest_empty": -3.26}, "HSE06-D3(BJ)": {"highest_filled": -9.22, "lowest_empty": -2.76}}, "dipole_e_Å": -0.94}, "binding": {"value": {"quantity": "adsorption energy of the whole precursor, which is negative where it binds", "eV": {"r²SCAN+rVV10": -0.64, "HSE06-D3(BJ)": -0.52, "optB88-vdW": -0.77, "rev-vdW-DF2": -0.5, "ωB97M-V": -0.62}, "agreement": "The slab's 5 methods with dispersion agree on the sign, and span 0.27 eV, or 42% of r²SCAN+rVV10's value."}, "held_by": "no bond or hydrogen bond, going by distances", "shortest_distances_Å": {"its H to an inhibitor's O": 2.29}, "height_of_its_Ru_above_the_undisturbed_layer's_highest_heavy_atom_Å": 0.1, "bader_charge_of_the_bound_molecule_e": 0.03}, "reactions": [{"sort": "addition of the face's O–H to its tmm ligand and its Ru", "equation": "O–H* + Ru(tmm)(CO)₃ → O–Ru(CO)₃(tmm·H)*"}, {"sort": "loss of its CO to the gas", "equation": "Ru(tmm)(CO)₃ → Ru(tmm)(CO)₂* + CO"}, {"sort": "an attack at a lone pair of the inhibitor's O", "equation": "[C₂F₃O₂]* + Ru(tmm)(CO)₃ → [C₂F₃O₂]Ru(tmm)(CO)₂* + CO", "outcome": "DFT converged a saddle. On the way in between the inhibitors, the potential found no hump that lay above both its own top of the reaction and a level 1.1 eV under the gas.", "doubts": ["Some of these results are doubtful; see the notes after them."], "values": [{"quantity": "energy of the saddle, from the layer and the gas apart", "eV": {"r²SCAN+rVV10": 1.36, "HSE06-D3(BJ)": 1.4, "optB88-vdW": 1.05, "rev-vdW-DF2": 1.39, "ωB97M-V": 1.17}, "agreement": "The slab's 5 methods with dispersion agree on the sign, and span 0.35 eV, or 26% of r²SCAN+rVV10's value."}, {"quantity": "barrier, from the bound precursor to the saddle", "eV": {"r²SCAN+rVV10": 2.0, "HSE06-D3(BJ)": 1.92, "optB88-vdW": 1.83, "rev-vdW-DF2": 1.89, "ωB97M-V": 1.79}, "agreement": "The slab's 5 methods with dispersion span 0.21 eV, or 10% of r²SCAN+rVV10's value."}, {"quantity": "reaction energy with all the products on the surface, from the layer and the gas apart", "eV": {"r²SCAN+rVV10": 0.86, "HSE06-D3(BJ)": 0.88, "optB88-vdW": 0.5, "rev-vdW-DF2": 0.9, "ωB97M-V": 0.59}, "agreement": "The slab's 5 methods with dispersion agree on the sign, and span 0.40 eV, or 47% of r²SCAN+rVV10's value."}, {"quantity": "reaction energy with its last product in the gas, from the layer and the gas apart", "eV": {"r²SCAN+rVV10": 1.17, "HSE06-D3(BJ)": 1.21, "optB88-vdW": 0.94, "rev-vdW-DF2": 1.23, "ωB97M-V": 0.9}, "agreement": "The slab's 5 methods with dispersion agree on the sign, and span 0.33 eV, or 28% of r²SCAN+rVV10's value."}], "states": [{"state": "the reaction's top", "energy_eV": 1.36, "lengths_Å": {"Ru127–O113": 2.61, "Ru127–C138": 2.83}, "height_of_its_Ru_above_the_undisturbed_layer's_highest_heavy_atom_Å": -0.2, "bonded_neighbours_Å": {"O113": "C114 1.20", "Ru127": "C142 1.88, C140 1.89, C129 2.07, C131 2.13, C128 2.27, C130 2.28", "C138": "O139 1.13"}, "bader_charges_e": {"O113": -1.19, "Ru127": 0.88, "C138": 1.15}, "gap_eV": {"r²SCAN+rVV10": 2.1, "HSE06-D3(BJ)": 3.07}, "dipole_e_Å": -1.39}, {"state": "the products on the surface", "energy_eV": 0.86, "lengths_Å": {"Ru127–O113": 2.2, "Ru127–C138": 5.52}, "height_of_its_Ru_above_the_undisturbed_layer's_highest_heavy_atom_Å": -0.6, "bonded_neighbours_Å": {"O113": "C114 1.20, Ru127 2.20", "Ru127": "C142 1.88, C140 1.89, C129 2.07, C131 2.14, C128 2.25, C130 2.26, O113 2.20", "C138": "O139 1.12"}, "bader_charges_e": {"O113": -1.21, "Ru127": 0.93, "C138": 1.2}, "gap_eV": {"r²SCAN+rVV10": 2.42, "HSE06-D3(BJ)": 3.42}, "dipole_e_Å": -1.34}, {"state": "the surface without what leaves", "energy_eV": 1.17, "lengths_Å": {"Ru127–O113": 2.26}, "height_of_its_Ru_above_the_undisturbed_layer's_highest_heavy_atom_Å": -0.9, "bonded_neighbours_Å": {"O113": "C114 1.20, Ru127 2.26", "Ru127": "C142 1.88, C140 1.89, C129 2.06, C131 2.14, C128 2.25, C130 2.26, O113 2.26"}, "bader_charges_e": {"O113": -1.21, "Ru127": 0.92}, "gap_eV": {"r²SCAN+rVV10": 2.21, "HSE06-D3(BJ)": 3.21}, "dipole_e_Å": -1.3}], "positions_Å": {"the reaction's top": "O113 6.49 10.85 17.09; C114 7.29 10.40 16.33; Ru127 5.14 10.69 19.33; C128 4.40 8.83 18.27; C129 3.46 9.51 19.09; C130 2.97 10.77 18.64; C131 3.82 9.51 20.50; H132 4.85 7.91 18.63; H133 4.35 8.96 17.19; H134 2.33 11.35 19.29; H135 2.86 10.93 17.57; H136 3.20 10.07 21.19; H137 4.27 8.62 20.91; C138 4.74 13.07 17.85; O139 4.05 13.95 18.02; C140 6.75 9.95 19.98; O141 7.66 9.42 20.44; C142 5.17 12.15 20.51; O143 5.11 12.97 21.32"}, "notes_on_the_results": {"doubts": ["Its saddle wasn't followed down to the reactants and the products."]}}], "rates": {"celsius": [150, 250, 350], "gas_pressure_Pa": 10, "log10_collisions_with_a_site_per_second": [4.2, 4.2, 4.1], "the_whole_molecule": {"vibrations": "estimated", "entropy_of_adsorption_J_per_mol_K_at_250_C_and_1_bar": -184, "desorption": {"log10_prefactor_per_second_at_250_C": 17.6, "arrhenius_activation_energy_eV_at_250_C": {"r²SCAN+rVV10": 0.53, "optB88-vdW": 0.66, "ωB97M-V": 0.51}, "log10_rate_constant_per_second": {"r²SCAN+rVV10": [11.3, 12.5, "at once"], "rev-vdW-DF2": [12.9, "at once", "at once"], "optB88-vdW": [9.7, 11.2, 12.2], "HSE06-D3(BJ)": [12.7, "at once", "at once"], "ωB97M-V": [11.5, 12.7, "at once"], "spread": [3.2, null, null]}}, "log10_share_of_sites_taken_if_it_did_not_react": {"r²SCAN+rVV10": [-7.1, -8.3, -9.2], "rev-vdW-DF2": [-8.7, -9.6, -10.3], "optB88-vdW": [-5.4, -7.0, -8.1], "HSE06-D3(BJ)": [-8.5, -9.5, -10.1], "ωB97M-V": [-7.3, -8.5, -9.3], "spread": [3.3, 2.6, 2.2]}}, "reactions": [{"equation": "O–H* + Ru(tmm)(CO)₃ → O–Ru(CO)₃(tmm·H)*"}, {"equation": "Ru(tmm)(CO)₃ → Ru(tmm)(CO)₂* + CO"}, {"equation": "[C₂F₃O₂]* + Ru(tmm)(CO)₃ → [C₂F₃O₂]Ru(tmm)(CO)₂* + CO, where the inhibitor's group is in square brackets", "vibrations": "estimated", "over_its_transition_state_from_the_bound_molecule": {"log10_prefactor_per_second_at_250_C": 13.6, "arrhenius_activation_energy_eV_at_250_C": {"r²SCAN+rVV10": 1.97, "rev-vdW-DF2": 1.87, "optB88-vdW": 1.8, "HSE06-D3(BJ)": 1.89, "ωB97M-V": 1.76}, "log10_rate_constant_per_second": {"r²SCAN+rVV10": [-9.9, -5.4, -2.4], "rev-vdW-DF2": [-8.6, -4.4, -1.5], "optB88-vdW": [-7.8, -3.8, -1.0], "HSE06-D3(BJ)": [-9.0, -4.7, -1.7], "ωB97M-V": [-7.4, -3.4, -0.7], "spread": [2.5, 2.0, 1.7]}}, "log10_reverse_rate_constant_per_second": {"r²SCAN+rVV10": [6.4, 7.5, 8.2], "rev-vdW-DF2": [6.5, 7.5, 8.3], "optB88-vdW": [5.7, 7.0, 7.8], "HSE06-D3(BJ)": [6.1, 7.2, 8.0], "ωB97M-V": [5.4, 6.6, 7.5], "spread": [1.1, 0.9, 0.8]}, "desorption_of_its_by_product": {"log10_prefactor_per_second_at_250_C": 14.8, "arrhenius_activation_energy_eV_at_250_C": {"r²SCAN+rVV10": 0.21, "rev-vdW-DF2": 0.24, "optB88-vdW": 0.34, "HSE06-D3(BJ)": 0.24, "ωB97M-V": 0.22}, "log10_rate_constant_per_second": {"r²SCAN+rVV10": [12.2, 12.7, 13.1], "rev-vdW-DF2": [11.9, 12.5, 12.9], "optB88-vdW": [10.8, 11.6, 12.1], "HSE06-D3(BJ)": [11.9, 12.5, 12.9], "ωB97M-V": [12.2, 12.7, 13.0], "spread": [1.4, 1.1, 1.0]}}, "log10_chance_that_a_colliding_molecule_reacts_before_it_leaves": {"r²SCAN+rVV10": [-21.2, -17.9, -15.6], "rev-vdW-DF2": [-21.5, -18.2, -15.9], "optB88-vdW": [-17.5, -14.9, -13.2], "HSE06-D3(BJ)": [-21.6, -18.3, -16.0], "ωB97M-V": [-18.9, -16.0, -14.1], "spread": [4.1, 3.4, 2.8]}, "log10_rate_per_site_per_second_if_it_were_the_only_reaction": {"r²SCAN+rVV10": [-17.0, -13.7, -11.5], "rev-vdW-DF2": [-17.3, -14.0, -11.7], "optB88-vdW": [-13.3, -10.8, -9.0], "HSE06-D3(BJ)": [-17.4, -14.1, -11.8], "ωB97M-V": [-14.7, -11.9, -10.0], "spread": [4.1, 3.3, 2.8]}}]}}, "on_the_layer_with_one_molecule_missing": {"the_layer_alone": {"room_above_the_roomiest_site_Å": 3.7, "gap_eV": {"r²SCAN+rVV10": 5.1, "HSE06-D3(BJ)": 6.58}, "band_edges_from_the_vacuum_eV": {"r²SCAN+rVV10": {"highest_filled": -8.22, "lowest_empty": -3.12}, "HSE06-D3(BJ)": {"highest_filled": -9.19, "lowest_empty": -2.61}}, "dipole_e_Å": -0.68}, "binding": {"value": {"quantity": "adsorption energy of the whole precursor, which is negative where it binds", "eV": {"r²SCAN+rVV10": -0.65, "HSE06-D3(BJ)": -0.6, "optB88-vdW": -0.8, "rev-vdW-DF2": -0.53, "ωB97M-V": -0.67}, "agreement": "The slab's 5 methods with dispersion agree on the sign, and span 0.27 eV, or 42% of r²SCAN+rVV10's value."}, "held_by": "no bond or hydrogen bond, going by distances", "shortest_distances_Å": {"its O to an inhibitor's C": 2.82}, "height_of_its_Ru_above_the_undisturbed_layer's_highest_heavy_atom_Å": -0.1, "bader_charge_of_the_bound_molecule_e": 0.02}, "reactions": [{"sort": "addition of the face's O–H to its tmm ligand and its Ru", "equation": "O–H* + Ru(tmm)(CO)₃ → O–Ru(CO)₃(tmm·H)*"}, {"sort": "loss of its CO to the gas", "equation": "Ru(tmm)(CO)₃ → Ru(tmm)(CO)₂* + CO", "outcome": "DFT converged a saddle. On the way in between the inhibitors, the potential found no hump that lay above both its own top of the reaction and a level 1.1 eV under the gas.", "doubts": ["Some of these results are doubtful; see the notes after them."], "values": [{"quantity": "energy of the saddle, from the layer and the gas apart", "eV": {"r²SCAN+rVV10": 1.29, "HSE06-D3(BJ)": 1.38, "optB88-vdW": 0.99, "rev-vdW-DF2": 1.41, "ωB97M-V": 1.1}, "agreement": "The slab's 5 methods with dispersion agree on the sign, and span 0.42 eV, or 33% of r²SCAN+rVV10's value."}, {"quantity": "barrier, from the bound precursor to the saddle", "eV": {"r²SCAN+rVV10": 1.94, "HSE06-D3(BJ)": 1.98, "optB88-vdW": 1.8, "rev-vdW-DF2": 1.95, "ωB97M-V": 1.77}, "agreement": "The slab's 5 methods with dispersion span 0.21 eV, or 11% of r²SCAN+rVV10's value."}, {"quantity": "that top less the same reaction's on the clean face, each from its own reactants apart, in its own cell and at its own best site, which needn't be the same one", "eV": {"r²SCAN+rVV10": 0.25, "HSE06-D3(BJ)": 0.44, "optB88-vdW": 0.29, "rev-vdW-DF2": 0.33, "ωB97M-V": 0.26}, "agreement": "The slab's 5 methods with dispersion agree on the sign, and span 0.19 eV, or 76% of r²SCAN+rVV10's value."}, {"quantity": "reaction energy with all the products on the surface, from the layer and the gas apart", "eV": {"r²SCAN+rVV10": 1.08, "HSE06-D3(BJ)": 1.11, "optB88-vdW": 0.78, "rev-vdW-DF2": 1.19, "ωB97M-V": 0.76}, "agreement": "The slab's 5 methods with dispersion agree on the sign, and span 0.43 eV, or 40% of r²SCAN+rVV10's value."}, {"quantity": "reaction energy with its last product in the gas, from the layer and the gas apart", "eV": {"r²SCAN+rVV10": 1.24, "HSE06-D3(BJ)": 1.28, "optB88-vdW": 1.01, "rev-vdW-DF2": 1.35, "ωB97M-V": 0.92}, "agreement": "The slab's 5 methods with dispersion agree on the sign, and span 0.43 eV, or 35% of r²SCAN+rVV10's value."}], "states": [{"state": "the reaction's top", "energy_eV": 1.29, "lengths_Å": {"Ru122–O90": 2.84, "Ru122–C135": 2.82}, "height_of_its_Ru_above_the_undisturbed_layer's_highest_heavy_atom_Å": -1.6, "bonded_neighbours_Å": {"O90": "H91 0.97, Si69 1.61", "Ru122": "C133 1.88, C137 1.89, C124 2.07, C125 2.13, C123 2.25, C126 2.30", "C135": "O136 1.13"}, "bader_charges_e": {"O90": -1.47, "Ru122": 0.85, "C135": 1.14}, "gap_eV": {"r²SCAN+rVV10": 2.7, "HSE06-D3(BJ)": 3.64}, "dipole_e_Å": -0.8}, {"state": "the products on the surface", "energy_eV": 1.08, "lengths_Å": {"Ru122–O90": 2.43, "Ru122–C135": 5.22}, "height_of_its_Ru_above_the_undisturbed_layer's_highest_heavy_atom_Å": -1.9, "bonded_neighbours_Å": {"O90": "H91 0.97, Si69 1.63", "Ru122": "C137 1.87, C133 1.89, C124 2.06, C125 2.14, C126 2.25, C123 2.26", "C135": "O136 1.13"}, "bader_charges_e": {"O90": -1.45, "Ru122": 0.86, "C135": 1.22}, "gap_eV": {"r²SCAN+rVV10": 2.66, "HSE06-D3(BJ)": 3.68}, "dipole_e_Å": -0.99}, {"state": "the surface without what leaves", "energy_eV": 1.24, "lengths_Å": {"Ru122–O90": 2.43}, "height_of_its_Ru_above_the_undisturbed_layer's_highest_heavy_atom_Å": -1.9, "bonded_neighbours_Å": {"O90": "H91 0.97, Si69 1.63", "Ru122": "C137 1.88, C133 1.89, C124 2.06, C125 2.14, C126 2.25, C123 2.25"}, "bader_charges_e": {"O90": -1.45, "Ru122": 0.86}, "gap_eV": {"r²SCAN+rVV10": 2.7, "HSE06-D3(BJ)": 3.74}, "dipole_e_Å": -0.99}], "notes_on_the_results": {"doubts": ["Its saddle wasn't followed down to the reactants and the products."]}}, {"sort": "an attack at a lone pair of the inhibitor's O", "equation": "[C₂F₃O₂]* + Ru(tmm)(CO)₃ → [C₂F₃O₂]Ru(tmm)(CO)₂* + CO", "outcome": "DFT converged a saddle. On the way in between the inhibitors, the potential found no hump that lay above both its own top of the reaction and a level 1.1 eV under the gas.", "doubts": ["Some of these results are doubtful; see the notes after them."], "values": [{"quantity": "energy of the saddle, from the layer and the gas apart", "eV": {"r²SCAN+rVV10": 1.19, "HSE06-D3(BJ)": 1.23, "optB88-vdW": 0.9, "rev-vdW-DF2": 1.32, "ωB97M-V": 0.94}, "agreement": "The slab's 5 methods with dispersion agree on the sign, and span 0.42 eV, or 35% of r²SCAN+rVV10's value."}, {"quantity": "barrier, from the bound precursor to the saddle", "eV": {"r²SCAN+rVV10": 1.85, "HSE06-D3(BJ)": 1.82, "optB88-vdW": 1.71, "rev-vdW-DF2": 1.85, "ωB97M-V": 1.61}, "agreement": "The slab's 5 methods with dispersion span 0.24 eV, or 13% of r²SCAN+rVV10's value."}, {"quantity": "reaction energy with all the products on the surface, from the layer and the gas apart", "eV": {"r²SCAN+rVV10": 1.07, "HSE06-D3(BJ)": 1.11, "optB88-vdW": 0.78, "rev-vdW-DF2": 1.18, "ωB97M-V": 0.8}, "agreement": "The slab's 5 methods with dispersion agree on the sign, and span 0.40 eV, or 37% of r²SCAN+rVV10's value."}, {"quantity": "reaction energy with its last product in the gas, from the layer and the gas apart", "eV": {"r²SCAN+rVV10": 1.25, "HSE06-D3(BJ)": 1.3, "optB88-vdW": 1.03, "rev-vdW-DF2": 1.34, "ωB97M-V": 0.98}, "agreement": "The slab's 5 methods with dispersion agree on the sign, and span 0.36 eV, or 29% of r²SCAN+rVV10's value."}], "states": [{"state": "the reaction's top", "energy_eV": 1.19, "lengths_Å": {"Ru122–O94": 2.78, "Ru122–C133": 3.16}, "height_of_its_Ru_above_the_undisturbed_layer's_highest_heavy_atom_Å": -1.3, "bonded_neighbours_Å": {"O94": "C95 1.20", "Ru122": "C137 1.87, C135 1.89, C124 2.07, C126 2.13, C125 2.25, C123 2.28", "C133": "O134 1.13"}, "bader_charges_e": {"O94": -1.22, "Ru122": 0.84, "C133": 1.19}, "gap_eV": {"r²SCAN+rVV10": 2.58, "HSE06-D3(BJ)": 3.5}, "dipole_e_Å": -0.84}, {"state": "the products on the surface", "energy_eV": 1.07, "lengths_Å": {"Ru122–O94": 2.23, "Ru122–C133": 4.3}, "height_of_its_Ru_above_the_undisturbed_layer's_highest_heavy_atom_Å": -1.3, "bonded_neighbours_Å": {"O94": "C95 1.20, Ru122 2.23", "Ru122": "C137 1.87, C135 1.89, C124 2.07, C126 2.15, C125 2.25, C123 2.26, O94 2.23", "C133": "O134 1.13"}, "bader_charges_e": {"O94": -1.17, "Ru122": 0.91, "C133": 1.21}, "gap_eV": {"r²SCAN+rVV10": 2.54, "HSE06-D3(BJ)": 3.49}, "dipole_e_Å": -1.17}, {"state": "the surface without what leaves", "energy_eV": 1.25, "lengths_Å": {"Ru122–O94": 2.23}, "height_of_its_Ru_above_the_undisturbed_layer's_highest_heavy_atom_Å": -1.3, "bonded_neighbours_Å": {"O94": "C95 1.20, Ru122 2.23", "Ru122": "C137 1.87, C135 1.89, C124 2.07, C126 2.15, C125 2.25, C123 2.26, O94 2.23"}, "bader_charges_e": {"O94": -1.17, "Ru122": 0.92}, "gap_eV": {"r²SCAN+rVV10": 2.54, "HSE06-D3(BJ)": 3.49}, "dipole_e_Å": -1.16}], "positions_Å": {"the reaction's top": "O94 6.79 7.93 15.74; C95 6.46 6.78 15.66; Ru122 7.99 8.61 18.15; C123 7.96 10.89 18.23; C124 9.23 10.27 18.16; C125 9.61 9.62 16.95; C126 9.54 9.47 19.33; H127 7.62 11.29 19.18; H128 7.54 11.32 17.33; H129 10.54 9.07 16.92; H130 9.24 10.01 16.01; H131 10.46 8.89 19.34; H132 9.21 9.82 20.30; C133 5.09 9.76 17.68; O134 4.50 10.51 18.29; C135 6.80 8.23 19.58; O136 6.18 8.03 20.52; C137 8.71 6.89 18.05; O138 9.25 5.87 18.03"}, "notes_on_the_results": {"doubts": ["Its saddle wasn't followed down to the reactants and the products."]}}], "rates": {"celsius": [150, 250, 350], "gas_pressure_Pa": 10, "log10_collisions_with_a_site_per_second": [4.2, 4.2, 4.1], "the_whole_molecule": {"vibrations": "estimated", "entropy_of_adsorption_J_per_mol_K_at_250_C_and_1_bar": -184, "desorption": {"log10_prefactor_per_second_at_250_C": 17.6, "arrhenius_activation_energy_eV_at_250_C": {"r²SCAN+rVV10": 0.54, "optB88-vdW": 0.69, "HSE06-D3(BJ)": 0.48, "ωB97M-V": 0.56}, "log10_rate_constant_per_second": {"r²SCAN+rVV10": [11.1, 12.4, "at once"], "rev-vdW-DF2": [12.5, "at once", "at once"], "optB88-vdW": [9.3, 10.9, 12.0], "HSE06-D3(BJ)": [11.8, 12.9, "at once"], "ωB97M-V": [10.8, 12.2, 13.0], "spread": [3.2, null, null]}}, "log10_share_of_sites_taken_if_it_did_not_react": {"r²SCAN+rVV10": [-6.9, -8.2, -9.0], "rev-vdW-DF2": [-8.3, -9.3, -10.0], "optB88-vdW": [-5.1, -6.7, -7.8], "HSE06-D3(BJ)": [-7.6, -8.7, -9.5], "ωB97M-V": [-6.6, -8.0, -8.9], "spread": [3.2, 2.6, 2.2]}}, "reactions": [{"equation": "O–H* + Ru(tmm)(CO)₃ → O–Ru(CO)₃(tmm·H)*"}, {"equation": "Ru(tmm)(CO)₃ → Ru(tmm)(CO)₂* + CO", "vibrations": "estimated", "over_its_transition_state_from_the_bound_molecule": {"log10_prefactor_per_second_at_250_C": 13.3, "log10_rate_constant_per_second": {"r²SCAN+rVV10": [-9.5, -5.2, -2.2], "rev-vdW-DF2": [-9.6, -5.2, -2.3], "optB88-vdW": [-7.8, -3.8, -1.0], "HSE06-D3(BJ)": [-10.0, -5.5, -2.5], "ωB97M-V": [-7.5, -3.5, -0.8], "spread": [2.5, 2.0, 1.7]}}, "log10_rate_per_site_per_second_if_it_were_the_only_reaction": {"r²SCAN+rVV10": [-16.4, -13.4, -11.2], "rev-vdW-DF2": [-17.9, -14.6, -12.3], "optB88-vdW": [-12.9, -10.5, -8.9], "HSE06-D3(BJ)": [-17.5, -14.3, -12.0], "ωB97M-V": [-14.1, -11.5, -9.7], "spread": [5.0, 4.1, 3.4]}}, {"equation": "[C₂F₃O₂]* + Ru(tmm)(CO)₃ → [C₂F₃O₂]Ru(tmm)(CO)₂* + CO, where the inhibitor's group is in square brackets", "vibrations": "estimated", "over_its_transition_state_from_the_bound_molecule": {"log10_prefactor_per_second_at_250_C": 13.5, "arrhenius_activation_energy_eV_at_250_C": {"r²SCAN+rVV10": 1.82, "rev-vdW-DF2": 1.82, "optB88-vdW": 1.68, "HSE06-D3(BJ)": 1.79, "ωB97M-V": 1.58}, "log10_rate_constant_per_second": {"r²SCAN+rVV10": [-8.1, -4.0, -1.2], "rev-vdW-DF2": [-8.2, -4.0, -1.2], "optB88-vdW": [-6.5, -2.7, -0.1], "HSE06-D3(BJ)": [-7.8, -3.8, -1.0], "ωB97M-V": [-5.3, -1.7, 0.7], "spread": [2.9, 2.3, 1.9]}}, "log10_reverse_rate_constant_per_second": {"r²SCAN+rVV10": [11.0, 11.2, 11.4], "rev-vdW-DF2": [10.8, 11.1, 11.3], "optB88-vdW": [11.0, 11.2, 11.4], "HSE06-D3(BJ)": [11.0, 11.3, 11.4], "ωB97M-V": [10.7, 11.0, 11.2], "spread": [0.3, 0.3, 0.2]}, "desorption_of_its_by_product": "at once", "log10_chance_that_a_colliding_molecule_reacts_before_it_leaves": {"r²SCAN+rVV10": [-19.2, -16.3, -14.4], "rev-vdW-DF2": [-20.7, -17.5, -15.4], "optB88-vdW": [-15.8, -13.6, -12.0], "HSE06-D3(BJ)": [-19.6, -16.7, -14.6], "ωB97M-V": [-16.2, -13.9, -12.3], "spread": [4.9, 3.9, 3.4]}, "log10_rate_per_site_per_second_if_it_were_the_only_reaction": {"r²SCAN+rVV10": [-15.0, -12.2, -10.2], "rev-vdW-DF2": [-16.5, -13.4, -11.2], "optB88-vdW": [-11.6, -9.4, -7.9], "HSE06-D3(BJ)": [-15.4, -12.5, -10.5], "ωB97M-V": [-12.0, -9.7, -8.1], "spread": [4.9, 4.0, 3.3]}}]}}, "run_times": ["annealing of the layer with the learned potential PET-MAD and D3(BJ), 2 runs (121 to 126 atoms): 441 to 444 s each on 16 vCPUs (AMD EPYC).", "search for the precursor's poses on the layer with the learned potential PET-MAD and D3(BJ), 2 runs (138 to 143 atoms): 839 to 1,000 s each on 16 vCPUs (AMD EPYC).", "search for the precursor's reaction in the layer with the learned potential PET-MAD and D3(BJ), 6 runs (138 to 143 atoms): 2,660 to 3,608 s each on 16 vCPUs (AMD EPYC).", "r²SCAN+rVV10 relaxation of a molecule in the DFT code, with the learned potential PET-MAD choosing the steps, 2 runs (2 to 17 atoms): 12 to 77 s each on 8 vCPUs (AMD EPYC).", "r²SCAN+rVV10 single point of a molecule in the DFT code, with a search for lower electronic states, 2 runs (2 to 17 atoms): 19 to 88 s each on 8 vCPUs (AMD EPYC).", "r²SCAN+rVV10 relaxation, with the learned potential PET-MAD choosing the steps, 27 runs (121 to 143 atoms): 21 to 479 s each on 16 vCPUs (AMD EPYC, Intel Xeon).", "anneals by molecular dynamics, and relaxations with a learned potential, and not DFT, 9 runs (138 to 143 atoms): 129 to 181 s each on one shared H100.", "r²SCAN+rVV10 single point, with a search for lower electronic states, 20 runs (121 to 143 atoms): 110 to 428 s each on 16 vCPUs (AMD EPYC, Intel Xeon).", "r²SCAN+rVV10 search for a saddle in the DFT code, with the learned potential PET-MAD choosing the steps, 12 runs (138 to 143 atoms): 266 to 874 s each on 16 vCPUs (AMD EPYC, Intel Xeon).", "rev-vdW-DF2 single point, with a search for lower electronic states, 2 runs (121 to 126 atoms): 48 to 145 s each on 16 vCPUs (AMD EPYC, Intel Xeon).", "optB88-vdW single point, with a search for lower electronic states, 2 runs (121 to 126 atoms): 66 to 75 s each on 16 vCPUs (Intel Xeon).", "HSE06-D3(BJ) single point, with a search for lower electronic states, 2 runs (121 to 126 atoms): 244 to 251 s each on 16 vCPUs (AMD EPYC).", "ωB97M-V single point, with a search for lower electronic states, 2 runs (121 to 126 atoms): 882 to 1,701 s each on 16 vCPUs (AMD EPYC, Intel Xeon).", "rev-vdW-DF2 single point of a molecule in the DFT code, with a search for lower electronic states, 2 runs (2 to 17 atoms): 11 to 53 s each on 8 vCPUs (AMD EPYC, Intel Xeon).", "optB88-vdW single point of a molecule in the DFT code, with a search for lower electronic states, 2 runs (2 to 17 atoms): 10 to 62 s each on 8 vCPUs (AMD EPYC, Intel Xeon).", "HSE06-D3(BJ) single point of a molecule in the DFT code, with a search for lower electronic states (17 atoms): 12 s on one H100.", "ωB97M-V single point of a molecule in the DFT code, with a search for lower electronic states (17 atoms): 21 s on one H100.", "HSE06-D3(BJ) single point of a molecule in the DFT code, with a search for lower electronic states (2 atoms): 19 s on 8 vCPUs (Intel Xeon).", "ωB97M-V single point of a molecule in the DFT code, with a search for lower electronic states (2 atoms): 28 s on 8 vCPUs (AMD EPYC).", "rev-vdW-DF2 single points on 9 structures in the DFT code, with a search for lower electronic states, 2 runs (138 to 143 atoms): 552 to 606 s each on 16 vCPUs (AMD EPYC).", "optB88-vdW single points on 9 structures in the DFT code, with a search for lower electronic states, 2 runs (138 to 143 atoms): 591 to 715 s each on 16 vCPUs (AMD EPYC, Intel Xeon).", "HSE06-D3(BJ) single points on 9 structures in the DFT code, with a search for lower electronic states, 2 runs (138 to 143 atoms): 2,115 to 6,679 s each on 16 vCPUs (AMD EPYC, Intel Xeon).", "a run of the DFT code that needed more memory, 2 runs (138 to 143 atoms): 1,524 to 3,156 s each on 16 vCPUs (AMD EPYC).", "ωB97M-V single points on 9 structures in the DFT code, with a search for lower electronic states, 2 runs (138 to 143 atoms): 8,588 to 13,083 s each on 32 vCPUs (Intel Xeon)."]}